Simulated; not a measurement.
{"formula": "KI", "space_group": "Fm-3m", "property": "relaxed structure and ground state", "method": {"name": "r²SCAN", "program": "VASP 6.6.1", "in_general": "The crystal is relaxed with density functional theory in VASP, a plane-wave PAW code, using r²SCAN, a meta-GGA functional, with spin. DFT starts from a learned potential's guess (PET-MAD or PET-OMat) where that lies near the starting structure, and from the starting structure too where the guess goes far. A few collinear magnetic orders are tried wherever a moment survives, and the relaxation keeps the starting symmetry unless such an order lowers it. All this is at 0 K, for perfectly ordered crystals, without zero-point energy, spin–orbit coupling, a Hubbard U or long-range dispersion forces. VASP gives the energies, forces and stresses, and our own optimiser moves the atoms and the cell, with the stress corrected for the finite cutoff.", "caveats": ["Spin–orbit coupling, which is left out, may narrow this gap. In our tests on 207 iodides, pooled over methods from PBE and r²SCAN to hybrids and G₀W₀, it took 0.2 eV off the gap in the median, and up to 0.5."]}, "values": {"volume_Å3_per_atom": 44.55, "density_g_per_cm3": 3.09, "formation_energy_eV_per_atom": -1.71, "cohesive_energy_eV_per_atom": 2.76, "band_gap_eV": 4.58, "least_direct_gap_eV": 4.58, "magnetic_order": "none"}, "structure": {"cell": {"a": 7.09}, "sites": [["K", "4a", 0, 0, 0], ["I", "4b", 0.5, 0.5, 0.5]], "relaxed_in": "r²SCAN", "starting_structure": "a measured one from the Crystallography Open Database", "before_relaxation": {"space_group": "Fm-3m", "cell": {"a": 7.049}, "sites": [["K", "4a", 0, 0, 0], ["I", "4b", 0.5, 0.5, 0.5]]}}, "measured": ["Measured at an unlisted temperature: a = 7.066 Å (Wyckoff, Crystal Structures, volume 1, 1963; COD 9008654). The relaxed volume is 1.0% larger.", "The calculation began from the structure of COD 9009735 (the Crystallography Open Database).", "That cell is probably in kX units, and so 0.2% too short, which makes its volume 0.6% too small."], "notes_on_the_results": {"notes": ["Relaxed KI: space group Fm-3m, 2 atoms in the primitive cell, 44.55 Å³ per atom, 3.09 g/cm³", "Neighbours: K has 6 I at 3.54 Å [KI₆ octahedron]. I has 6 K at 3.54 Å.", "Formation energy: −1.710 eV per atom, from bcc K (space group Im-3m) and solid I₂ (space group Cmce).", "Magnetism: no moments survive from a start with parallel spins.", "Band gap (r²SCAN): 4.58 eV, direct, at Γ. Spin–orbit coupling, which is left out, may narrow this gap. In our tests on 207 iodides, pooled over methods from PBE and r²SCAN to hybrids and G₀W₀, it took 0.2 eV off the gap in the median, and up to 0.5."]}, "run_times": {"this_calculation": ["VASP, r²SCAN single point (2 atoms, 4×4×4 k-mesh, spin-polarised, light settings): 12 s on 4 vCPUs (AMD EPYC).", "The learned potential PET-OMat, finite-difference Hessian to precondition DFT's relaxation, 2 runs (2 atoms): 9 to 10 s each on 4 vCPUs (AMD EPYC).", "VASP, r²SCAN relaxation, 2 runs (2 atoms, 3 steps): 35 s (4×4×4 k-mesh) and 45 s (6×6×6 k-mesh) on 4 vCPUs (AMD EPYC).", "VASP, r²SCAN single point with band energies (2 atoms, 5×5×5 k-mesh, bands at 31 k-points): 30 s on 4 vCPUs (AMD EPYC).", "Together these used 9.4 vCPU-minutes."]}}